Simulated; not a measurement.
{"formula": "Er", "space_group": "P6_3/mmc", "property": "the elastic constants, and the bulk, shear and Young's moduli, in a hybrid", "method": {"name": "small strains in a hybrid, starting from the crystal as relaxed in r²SCANh", "program": "dft", "run_in": "r²SCANh", "by_quantity": ["elastic constant C₁₁, elastic constant C₁₂, elastic constant C₁₃, elastic constant C₃₃, elastic constant C₄₄, elastic constant C₆₆, isotropic Poisson's ratio, isotropic shear modulus, isotropic Young's modulus: r²SCANh; perhaps far from converged in the k-mesh"], "in_general": "The crystal is strained slightly along each independent direction, in the hybrid that relaxed it and its own magnetic order. Each cell's atoms are relaxed on a coarse k-mesh, and r²SCAN's change of stress on a fine one corrects for that, except in a magnetic or correlated insulator, or where a strain nearly closes r²SCAN's gap. The moduli are Hill's means at 0 K. The DFT code relaxes the crystal and each strained cell's atoms, and gives the stresses. Our own scripts combine them and fit the constants.", "caveats": ["A hybrid's shear constants of a metal may be far from converged on this k-mesh, and any instability may be the mesh's. In one test in PBE0, C₁₁ − C₁₂ ran from −29 to +86 GPa over five meshes.", "Those differ slightly, which adds to the error of any difference between the runs, and can by itself fail a check.", "Our PAW files hold the 4f electrons of Er in the core, as those of a trivalent ion, so its 4f moments and levels are left out unless a method treats that shell by name."]}, "caution": "Some of these results are doubtful; see the notes after them.", "structure": {"cell": {"a": 3.557, "c": 5.744}, "sites": [["Er", "2c", "1/3", "2/3", 0.25]], "relaxed_in": "r²SCANh", "starting_structure": "a measured one from the Crystallography Open Database"}, "values": {"bulk_modulus_in_GPa": 45, "shear_modulus_in_GPa": 35, "Young's_modulus_in_GPa": 84}, "notes_on_the_results": {"notes": ["The DFT code strained the relaxed crystal in r²SCANh. Its largest moment is 0.40 μB. Its stresses are corrected for a coarse k-mesh by runs of r²SCAN. r²SCAN has next to no gap there, so that correction is rough. With unscreened exchange a metal's shear constants may be further off. In our tests of HSE06 on six metals, a third fewer k-points along each axis of the coarse mesh moved the bulk modulus by up to 1% and the shear modulus by up to 17%. None of the six had moments, and a magnet's moduli may move more. HSE06 is poor for d metals. In a magnetic alloy or element, r²SCANh has several states of the d orbitals, and one of lower symmetry may lie below this one. In our tests in HSE06 one did in four of eight such metals, by 0.04 to 0.21 eV per atom.", "Elastic constants in GPa (atoms relaxed under strains of about 2%, x along a and y in the plane of a and b): C₁₁ = 96.5, C₁₂ = 31.3, C₁₃ = 14.2, C₃₃ = 97.2, C₄₄ = 34.2.", "A polycrystal, by Hill's mean: bulk modulus 45.4 GPa, shear modulus 35.3 GPa, Young's modulus 84.1 GPa, Poisson's ratio 0.19.", "Held at the hybrid's lattice and not its own, and with its atoms relaxed, r²SCAN gives a bulk modulus of 42.7 GPa and a shear modulus of 31.3 GPa."], "on_the_method": {"caveats": ["The DFT code strained the relaxed crystal in r²SCANh. Its largest moment is 0.40 μB. Its stresses are corrected for a coarse k-mesh by runs of r²SCAN.", "r²SCAN has next to no gap there, so that correction is rough. With unscreened exchange a metal's shear constants may be further off. In our tests of HSE06 on six metals, a third fewer k-points along each axis of the coarse mesh moved the bulk modulus by up to 1% and the shear modulus by up to 17%.", "None of the six had moments, and a magnet's moduli may move more. HSE06 is poor for d metals. In a magnetic alloy or element, r²SCANh has several states of the d orbitals, and one of lower symmetry may lie below this one. In our tests in HSE06 one did in four of eight such metals, by 0.04 to 0.21 eV per atom."]}}, "run_times": {"this_calculation": ["r²SCAN relaxation in a fixed cell for the elastic constants, 5 runs (2 atoms, 7,406 k-points, spin-polarised): from 17 s (1 step) to 84 s (3 steps) on 16 vCPUs, summing to 3.9 min.", "r²SCANh relaxation in a fixed cell for the elastic constants, 5 runs (2 atoms, 847 k-points, spin-polarised, 1 step): 2.6 to 7.9 min each on 16 vCPUs, summing to 23 min.", "r²SCAN single point for the elastic constants, 7 runs (2 atoms, spin-polarised): from 8 s to 22 s (both of those: 847 k-points) on 4 vCPUs, summing to 88 s.", "r²SCAN single point for the elastic constants, 3 runs (2 atoms, 7,406 k-points, spin-polarised): 35 to 47 s each on 4 vCPUs, summing to 2.1 min.", "r²SCAN single point for the elastic constants, 2 runs (2 atoms, 7,406 k-points, spin-polarised): 34 to 42 s each on 16 vCPUs (AMD EPYC).", "r²SCANh single point for the elastic constants, 2 runs (2 atoms, 1,176 k-points, spin-polarised): 2.6 to 3.8 min each on 16 vCPUs (AMD EPYC).", "r²SCANh single point for the elastic constants, unfinished (2 atoms, 1,176 k-points, spin-polarised): 5.0 h on 16 vCPUs (AMD EPYC).", "Together these used 89 vCPU-hours."]}}